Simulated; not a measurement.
{"step": "CH3CH2CH2CH* → CH3CH2CH2C* + H*", "face": "RhAl(110)", "about": "Part of a network of reactions for the thermal atomic layer deposition of RhAl on itself. The slab was cut from the crystal at rev-vdW-DF2's lattice (a = 2.990 Å), and is 6.4 Å thick, with its lowest 50% of atoms held and Al and Rh outermost. In rev-vdW-DF2 it had the lowest surface energy of 8 endings of 5 low-index faces that aren't polar, each in its smallest cell, at chemical potentials midway between those of the film's equilibria with its two neighbouring solids. In rev-vdW-DF2's tests of this slab with Cl, CO and an adatom, a finer k-mesh than the energies' moved an energy of adsorption by up to 0.04 eV (2.3%), a wider cell (where the site was the same) by 0.009 eV (0.5%), and more held layers by 0.06 eV (3.7%), where the percentages are of those energies' mean size.", "method": "Plane-wave PAW DFT in our DFT code. rev-vdW-DF2 made the structures and vibrations, from starts that learned potentials proposed, and r²SCAN+rVV10, optB88-vdW and RPBE are single points on those structures. optB88-vdW is close kin to rev-vdW-DF2, so their agreement shows little, and RPBE has no dispersion, so it binds large fragments too weakly. A star marks what is adsorbed. Each fragment is alone in its cell on a clean face, where a film that grows is crowded and rough. Energies are electronic, with no zero-point energy unless they say so. The slab is Al32Rh32, with its lowest 32 atoms held, in a cell of 1.01 nm² by 25 Å, with a dipole correction. Its k-mesh is 2×2 shifted for structures and 3×3 for energies, which are extrapolated from a Gaussian smearing of 0.2 eV. Each energy had a search for lower electronic states. rev-vdW-DF2's also tested for a magnet, and the other methods have spin only where it found one. Wavenumbers are with the slab held still, so by the reduced mass the stretch of a bond to one of its atoms is too low, by up to about half where that atom is much the lighter. Reactants and products are each at their lowest found, and apart, from runs that aren't among those timed here. Atoms count as bonded within 1.22 times the sum of their covalent radii plus 0.1 Å, and hollows of different stacking aren't told apart.", "search": "The learned potential PET-MAD began 18 scans and 40 guesses with the bonds half made, and refined the lowest, which it also tried at 24 other places. Another learned potential climbed from 32 copies of the lowest tops. DFT tried 4 of the lowest paths, and a lower one may exist. Moves between sites and conformers are taken to be faster than the step. One calculator jumped between all these structures, which is the likely cause of any warning on its trajectory's energy.", "known_errors": ["Against 15 barriers of small molecules on Ru, Rh, Ir and NiAl, derived from measurements (three are those of functionals that match molecular beams, one of them RPBE), the mean absolute error was 0.41 eV (46% of the mean size) in rev-vdW-DF2, 0.50 (55%) in r²SCAN+rVV10, 0.35 (39%) in optB88-vdW and 0.16 (18%) in RPBE. On average rev-vdW-DF2 put the 7 from the gas 0.56 eV (77%) too low, the 5 splittings on the surface 0.29 eV (31%) too low and the 3 recombinations 0.28 eV (22%) too high. In rev-vdW-DF2, 29 differences between them of over 0.2 eV (0.87 on average) were 58% off, and 86% had the right sign. So rev-vdW-DF2 missed our pass mark (0.2 eV and 25%, with differences under 50% off and 85% right in sign). RPBE met it. Trends between faces are barely tested. No measured case had a halogen, a precursor or a large ligand, or was on Mo or a silicide.", "A random 162 steps were searched again on PET-MAD alone, about three times as hard and from another seed. In rev-vdW-DF2 its top was over 0.1 eV lower (about 14% of a typical barrier) in 24, and that much higher in 11. Only 10 of the lower ones were converged saddles that lead to the products, and those were at most 0.5 eV lower.", "As a test of the program alone, VASP made r²SCAN+rVV10 single points on the same structures for 1099 steps of smaller fragments without spin. Its barriers differed from our DFT code's by a mean 0.004 eV (0.6% of their mean size), and by at most 0.03."], "outcome": "The top is a saddle that was converged on DFT's forces, with a negative curvature along its mode. DFT relaxations from its two sides gave the structures before and after it. Those could stop at 0.05 eV/Å, so either may be a shelf and no true minimum.", "top_above_the_reactants_eV": {"rev-vdW-DF2": 0.58, "r²SCAN+rVV10": 0.62, "optB88-vdW": 0.61, "RPBE": 0.62, "range": "0.04 eV, 7% of their mean size (0.04 eV without RPBE)"}, "reaction_energy_eV": {"rev-vdW-DF2": -0.15, "r²SCAN+rVV10": -0.2, "optB88-vdW": -0.06, "RPBE": -0.21, "range": "0.15 eV, 97% of their mean size (0.14 eV without RPBE)", "signs": "agree"}, "rates": {"about": "By transition-state theory, at kT/h over the highest in free energy of the top and the two sides, with no tunnelling, diffusion or count of equivalent paths. Where two fragments meet, a constant is per site, and is to be multiplied by both coverages. The adsorbate's atoms vibrate harmonically on a rigid slab, with imaginary modes and those under 50 cm⁻¹ raised to that, which understates the entropy of what is loosely bound.", "°C": [200, 300, 400], "forward": {"rev-vdW-DF2_zero_point_change_to_the_top_eV": -0.14, "rev-vdW-DF2_prefactor_over_the_top_at_300_°C_per_s": "1.3e+13", "log10_rate_constant_per_s": {"rev-vdW-DF2": [8.3, 9.2, 9.9], "r²SCAN+rVV10": [7.9, 8.9, 9.6], "optB88-vdW": [8.1, 9.0, 9.7], "RPBE": [8.0, 8.9, 9.6], "range": [0.4, 0.3, 0.3], "range_without_RPBE": [0.4, 0.3, 0.3]}}, "backward": {"rev-vdW-DF2_zero_point_change_to_the_top_eV": 0.01, "rev-vdW-DF2_prefactor_over_the_top_at_300_°C_per_s": "4.1e+12", "log10_rate_constant_per_s": {"rev-vdW-DF2": [4.8, 6.2, 7.2], "r²SCAN+rVV10": [3.7, 5.3, 6.4], "optB88-vdW": [5.4, 6.7, 7.6], "RPBE": [3.8, 5.3, 6.5], "range": [1.7, 1.4, 1.2], "range_without_RPBE": [1.7, 1.4, 1.2]}}}, "in_rev-vdW-DF2": {"apart": {"CH3CH2CH2CH*": "C to 1 Al and 2 Rh; H to 1 Al", "CH3CH2CH2C*": "C to 2 Rh", "H*": "H to 1 Al and 2 Rh"}, "along_the_path": {"before": {"eV_against_the_top_on_the_structures_mesh": -0.24, "parting_C1–H2_Å": 1.15, "bonded": "C to 1 Al and 2 Rh; H to 1 Rh"}, "top": {"eV_against_the_top_on_the_structures_mesh": 0.0, "parting_C1–H2_Å": 1.6, "bonded": "C to 1 Al and 2 Rh; H to 1 Rh"}, "after": {"eV_against_the_top_on_the_structures_mesh": -0.54, "parting_C1–H2_Å": 3.13, "bonded": "C to 1 Al and 2 Rh; H to 1 Al and 2 Rh"}}, "at_the_top": {"bonds_to_the_slab_Å": {"C1–Al(s)": [1.99], "C1–Rh(s)": [2.11, 2.18], "H2–Rh(s)": [1.62]}, "own_bonds_Å": {"C1–C3": 1.51, "C3–C6": 1.53, "C6–C9": 1.53}, "bader_charge_e": -0.78, "bader_charges_e": {"C1": -0.84, "C3": 0.06, "C6": 0.05, "C9": 0.03}, "work_function_eV": {"clean": 5.05, "with_it": 4.64}, "d_band_centre_of_the_bonded_atoms_when_clean_eV": -1.61, "largest_move_of_a_slab_atom_Å": 0.21, "wavenumbers_cm-1": "689i 44 75 88 157 174 239 256 280 398 471 520 728 836 877 1017 1046 1064 1077 1210 1244 1269 1309 1363 1389 1437 1447 1455 1945 2859 2882 2907 2941 2945 3000 3011", "structure_Å": "C1 0.00 0.00 1.30; H2 -1.30 -0.89 1.54; C3 0.01 0.31 2.78; H4 -0.87 0.92 3.05; H5 -0.09 -0.64 3.34; C6 1.29 1.01 3.26; H7 2.17 0.42 2.95; H8 1.37 1.99 2.75; C9 1.29 1.21 4.78; H10 2.21 1.73 5.10; H11 0.43 1.81 5.10; H12 1.25 0.25 5.31; Al(s) 1.28 -0.94 0.11; Rh(s) -1.53 -0.75 -0.06; Rh(s) 0.13 1.57 -0.11"}}, "run_times": ["a search for a fragment's poses with the learned potential PET-MAD (76 atoms): 341 s on 16 vCPUs (AMD EPYC).", "a search for a step's saddles with the learned potential PET-MAD (76 atoms): 446 s on 16 vCPUs (AMD EPYC).", "rev-vdW-DF2 search for a saddle and its ends in our DFT code, with the learned potential PET-MAD choosing the steps, 2 runs (76 atoms): 281 to 497 s each on 16 vCPUs (AMD EPYC).", "rev-vdW-DF2 relaxation of a slab in our DFT code (64 atoms): 21 s on 16 vCPUs (AMD EPYC).", "rev-vdW-DF2 single point on a slab in our DFT code, with a search for lower electronic states, 3 runs (64 to 76 atoms): 12 to 385 s each on 16 vCPUs (AMD EPYC, Intel Xeon).", "r²SCAN+rVV10 single point on a slab in our DFT code, with a search for lower electronic states, 2 runs (64 to 76 atoms): 72 to 131 s each on 16 vCPUs (AMD EPYC, Intel Xeon).", "optB88-vdW single point on a slab in our DFT code, with a search for lower electronic states, 2 runs (64 to 76 atoms): 21 to 87 s each on 16 vCPUs (AMD EPYC, Intel Xeon).", "RPBE single point on a slab in our DFT code, with a search for lower electronic states, 2 runs (64 to 76 atoms): 18 to 24 s each on 16 vCPUs (AMD EPYC).", "searches for saddles and their ends with a learned potential, and not DFT (76 atoms): 21 s on one shared H100.", "rev-vdW-DF2 force constants of an adsorbate by finite differences in our DFT code, 2 runs (76 atoms): 332 to 1,394 s each on 16 vCPUs (AMD EPYC, Intel Xeon)."]}